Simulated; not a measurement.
{"formula": "Ca2Pt5Au5", "space_group": "Pmmm", "property": "electric field gradients and quadrupole couplings", "method": {"name": "r²SCAN", "program": "dft", "known_error": "These runs use's own PAW data, which differ from the ground state's."}, "notes": ["The gradients are for atoms at rest. Vzz is the tensor's principal value of largest size. A coupling is the size of eQVzz/h, for the isotope's tabulated quadrupole moment Q (Stone, IAEA, INDC(NDS)-0833, 2021). A site's number counts its element's sites in the structure's order.", "Spin–orbit coupling is left out, which can move the gradients at and beside Pt and Au. In our tests it moved some heavy elements' by next to nothing, and Bi's in Bi₂Se₃ by over half."], "caution": "Some of these results are doubtful; see the notes after them.", "structure": {"cell": {"a": 4.535, "b": 5.423, "c": 9.431}, "sites": [["Ca", "1a", 0, 0, 0], ["Ca", "1g", 0, 0.5, 0.5], ["Pt", "1d", 0.5, 0, 0.5], ["Pt", "4v", 0.5, 0.2512, 0.2544], ["Au", "1f", 0.5, 0.5, 0], ["Au", "2q", 0, 0, 0.3319], ["Au", "2r", 0, 0.5, 0.1752]], "relaxed_in": "r²SCAN", "starting_structure": "a calculated one from the Alexandria database"}, "values": {"sites": {"Ca1": {"Vzz_1e21_V_per_m2": 2.18, "asymmetry": 0.46, "isotope": "43Ca", "quadrupole_coupling_size_MHz": 2.15, "highest_NQR_line_MHz": 0.451}, "Ca2": {"Vzz_1e21_V_per_m2": 2.03, "asymmetry": 0.22, "isotope": "43Ca", "quadrupole_coupling_size_MHz": 2.0, "highest_NQR_line_MHz": 0.427}, "Pt1": {"Vzz_1e21_V_per_m2": 20.3, "asymmetry": 0.73}, "Pt2": {"Vzz_1e21_V_per_m2": 20.3, "asymmetry": 0.81}, "Au1": {"Vzz_1e21_V_per_m2": -31.9, "asymmetry": 0.67, "Vzz_axis": "along c", "isotope": "197Au", "quadrupole_coupling_size_MHz": 423, "highest_NQR_line_MHz": 227}, "Au2": {"Vzz_1e21_V_per_m2": -28.8, "asymmetry": 0.05, "Vzz_axis": "along a", "isotope": "197Au", "quadrupole_coupling_size_MHz": 380, "highest_NQR_line_MHz": 190}, "Au3": {"Vzz_1e21_V_per_m2": -29.9, "asymmetry": 0.38, "Vzz_axis": "along a", "isotope": "197Au", "quadrupole_coupling_size_MHz": 395, "highest_NQR_line_MHz": 202}}}, "ground_state": {"method": "r²SCAN", "program": "dft", "energy_above_hull_meV_per_atom": 25, "magnetic_order": "none"}, "notes_on_the_results": {"notes": ["By Löwdin's projections in the DFT code, Au1's d orbitals hold 9.69 electrons, and dxy + dx²−y² − (dxz + dyz)/2 − dz² is +0.07, with z along the axis of Vzz; Au2's d orbitals hold 9.67 electrons, and dxy + dx²−y² − (dxz + dyz)/2 − dz² is +0.08, with z along the axis of Vzz; Au3's d orbitals hold 9.69 electrons, and dxy + dx²−y² − (dxz + dyz)/2 − dz² is +0.06, with z along the axis of Vzz. These counts move charge from anions to cations, so they compare only between sites with like neighbours, and to about 0.03 electron. A positive imbalance makes Vzz more positive, but uneven p orbitals, which aren't counted, often outweigh it.", "The gradient at Pt1 and Pt2 is what is left of large parts that cancel.", "The gradient at Au1, Au2 and Au3 is less sure than the known error says. Those of linear gold(I) were 11 to 38% too small, and those of square-planar gold(III) up to 1.9 mm/s off, most of all where the measured one is near zero.", "At Ca1, Ca2, Pt1 and Pt2, a coarser mesh of k-points may change the gradient by up to a quarter, or by 0.04 × 10²¹ V/m² where it is small.", "We haven't compared a gradient at Pt1 and Pt2 with measurement, so the known error doesn't cover it.", "Where the asymmetry is near 1, Vzz's sign and axis say little."]}, "run_times": {"this_property": ["r²SCAN single point with electric field gradients (12 atoms, 800 k-points): 76 s on 4 vCPUs (Intel Xeon).", "r²SCAN single point with electric field gradients on a coarser k-mesh as a check (12 atoms, 392 k-points): 25 s on 4 vCPUs (Intel Xeon).", "r²SCAN single point (12 atoms, 392 k-points): 23 s on 16 vCPUs (AMD EPYC).", "Together these used 13 vCPU-minutes."]}}